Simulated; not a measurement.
{"formula": "Y5Bi4S", "space_group": "I4/m", "property": "Bader charges", "method": {"name": "r²SCAN+rVV10, with Bader's analysis of the density", "program": "our DFT code", "known_error": "In our tests on over 100 crystals, our DFT code's and VASP's mean charges of an element differed by 0.01 e in the median, and by about 0.3 e at most, in perchlorates, where our DFT code's match a calculation with all the electrons."}, "notes": ["A Bader charge is not an oxidation state: in a salt it's usually smaller, and in an alloy it also counts how the atoms share the space.", "Our own script averages the atoms' charges, and gives any maximum of the density on a bond between two like atoms of a non-metal or metalloid to those atoms.", "Electrons between the atoms, as in an electride, count as an atom's unless the density has a maximum there.", "The values leave out spin–orbit coupling."], "structure": {"cell": {"a": 9.703, "c": 6.187}, "sites": [["Y", "2a", 0, 0, 0], ["Y", "8h", 0.2165, 0.4017, 0], ["Bi", "8h", 0.0937, 0.6975, 0], ["S", "2b", 0, 0, 0.5]], "relaxed_in": "r²SCAN+rVV10", "starting_structure": "a calculated one from the Alexandria database"}, "values": {"mean_charges_e": {"Y": 1.71, "Bi": -1.74, "S": -1.59}, "mean_basin_volumes_Å3": {"Y": 17.1, "Bi": 43.4, "S": 32.0}}, "ground_state": {"method": "r²SCAN+rVV10", "program": "our DFT code", "energy_above_hull_meV_per_atom": 54, "magnetic_order": "none"}, "notes_on_the_results": {"notes": ["The remaining notes are on the crystal's structure and ground state.", "The crystal's relaxation began in space group I4 with 10 atoms in the primitive cell, and ended within 0.03 Å of the higher symmetry of space group I4/m."]}, "run_times": {"this_property": ["Our DFT code, r²SCAN+rVV10 single point with Bader charges (10 atoms, 320 k-points): 20 s on 16 vCPUs (AMD EPYC)."]}}